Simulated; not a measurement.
{"formula": "Ni3OF5", "space_group": "Pmn2_1", "property": "altermagnetism and spin splitting", "method": {"name": "r²SCAN+U (U = 2.4 eV on Ni)", "program": "dft", "known_error": "Its classing of a given order agreed with a second analysis for all 137 antiferromagnets in our tests, so it is as sure as the calculated order and structure."}, "notes": ["These values belong to the calculated collinear order, which may well not be the real one, and another order would have others.", "The remaining notes are on the crystal's structure and ground state.", "In our tests on five chlorides and bromides, the gap in r²SCAN with a U was up to 1.5 eV too narrow. We have tested no fluoride, whose gap may be several eV too narrow.", "r²SCAN+U can choose the wrong magnetic order, or give one to a crystal that really has none."], "caution": "The crystal's structure or ground state is in some doubt; see the notes after the results.", "values": {"is_altermagnet": false, "largest_spin_moment_within_a_sphere_μB": 1.79, "best_other_order_less_best_altermagnet_meV_per_magnetic_atom": -3.7}, "structure": {"cell": {"a": 9.191, "b": 4.644, "c": 4.648}, "sites": [["Ni", "2a", 0, 0.2329, 0], ["Ni", "4b", 0.162, 0.7521, 0.4792], ["O", "2a", 0, 0.9396, 0.2923], ["F", "2a", 0, 0.5389, 0.6892], ["F", "4b", 0.1674, 0.0483, 0.7908], ["F", "4b", 0.1692, 0.4421, 0.1808]], "relaxed_in": "r²SCAN+U (U = 2.4 eV on Ni)", "starting_structure": "a calculated one from the Alexandria database"}, "ground_state": {"method": "r²SCAN+U", "program": "dft", "energy_above_hull_meV_per_atom": 67, "magnetic_order": "antiferromagnetic"}, "notes_on_the_results": {"notes": ["In the calculated order, spins are parallel out to 2.98 Å, and opposed in all of the Ni1–Ni2 pairs at 3.11 Å and in none at 3.49 Å. An element's sites are numbered as they come in the structure. The real crystal's pattern can be another.", "It isn't an altermagnet, since a translation takes one spin's atoms to the other's, which makes the two spins' bands the same at every k-point. Of the orders that were searched, the best altermagnet lies 3.7 meV per Ni higher. That compares the best order of each sort on the structure and k-points of the search's rougher runs, and so leaves out what each gains by relaxing.", "The remaining notes are on the crystal's structure and ground state.", "A non-collinear magnetic order, of which none was calculated, is likely to be lower."]}}